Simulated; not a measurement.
{"formula": "Cu3PSe2S2", "space_group": "Pmn2_1", "property": "point defect", "of": {"defect": "interstitial Se"}, "method": {"name": "HSE06 supercell at one k-point, with the atoms held where r²SCAN left them after a search in PBEsol, and corrected for its size", "program": "VASP 6.6.1, with our DFT code for the band gap and the permittivities, and pydefect 0.10.1 for the correction"}, "notes": ["Charges from +2 to −2 were calculated, in a supercell of 64 atoms whose images lie 11.6 Å apart. There, at one mean-value k-point, away from Γ, VASP relaxed 24 defect structures with PBEsol, and then, with r²SCAN, the best at each charge that the defect held. A relaxation stops, often at its first step in the second functional, once it is predicted to gain under 4 meV more in the first or 8 meV in the second, and that gain is counted. One that runs out of steps may have up to 50 meV left. The size correction (after Kumagai and Oba) uses a static permittivity of 11.4 to 11.8 by axis.", "Each charge's spin was chosen at a k-point that splits degenerate levels, and in PBEsol unless another came close there, so a higher one may be the true one. Only its likeliest places were calculated, so a lower one may have been missed. Only the nearest neighbours are listed, so longer bonds may be left out.", "The remaining notes are on the crystal's structure and ground state.", "r²SCAN puts Cu's and Ag's filled d levels too high, so such a compound's gap is typically 0.6 to 1.1 eV too narrow, and can close."], "caution": "Some of these results are doubtful; see the notes after them.", "structure": {"cell": {"a": 7.371, "b": 6.509, "c": 6.238}, "sites": [["Cu", "2a", 0, 0.1721, 0], ["Cu", "4b", 0.2476, 0.3406, 0.4621], ["P", "2a", 0, 0.8188, 0.492], ["Se", "2a", 0, 0.1435, 0.6127], ["Se", "2a", 0, 0.8241, 0.1311], ["S", "4b", 0.2348, 0.6623, 0.6016]], "relaxed_in": "r²SCAN", "starting_structure": "a calculated one from the Materials Project"}, "values": {"host_band_gap_eV": 1.57, "stable_charges": [1, 0], "further_charges_may_be_stable": true, "transition_levels": [{"charges": "+1/0", "above_valence_band_eV": 0.25, "below_conduction_band_eV": 1.32}]}, "ground_state": {"method": "r²SCAN", "program": "our DFT code", "energy_above_hull_meV_per_atom": 19, "magnetic_order": "none"}, "notes_on_the_results": {"notes": ["VASP then ran HSE06 on four of the defect's structures and on the perfect cell, with the atoms held. Those are the states that were stable in r²SCAN or might become so, and the hybrid hasn't tested any other charge. The valence-band top is the perfect cell's highest level, moved by r²SCAN's step from its k-point to the true top, and the gap of 1.6 eV is HSE06's by our DFT code.", "A charge of −1 isn't counted, since its last carriers may belong to the host, and stay near the defect only in so small a cell. But it may be a real state of the defect.", "As the Fermi level rises through the gap, the defect's charge seems to go from +1 to 0, then −1. (+1/0) lies 0.25 eV above the valence-band top and 1.32 eV below the conduction-band bottom. (0/−1) isn't settled, and came out 1.50 eV above the valence-band top and 0.08 eV below the conduction-band bottom.", "Counting from the valence-band top, the study from r²SCAN's energies, in the same gap, has (+1/0) at 0.50 eV.", "At a charge of −1, with one unpaired electron and 50% of the atoms' spin on one S and two Se, it has 1 P at 2.25 Å, 1 Se at 2.48 Å, 1 S at 2.50 Å and 1 Cu at 2.70 Å, and one S atom has moved 1.2 Å away from it. At a charge of 0, it has 1 S at 2.19 Å, 1 P at 2.24 Å and 1 Cu at 2.57 Å, and one S atom has moved 1.1 Å away from it. At a charge of +1, with one unpaired electron and 56% of the atoms' spin on one Se and two Cu, it has 1 S at 2.26 Å and 3 Cu at 2.42 to 2.48 Å, and one S atom has moved 1.2 Å away from it."], "on_the_method": {"known_error": "This sort of defect wasn't checked systematically, but donors' levels deeper than 0.1 eV were 0.3 eV from measured ones on average, and anion vacancies' 0.5 eV."}}, "run_times": {"this_property": ["Our DFT code, r²SCAN single point (16 atoms, 36 k-points): 16 s on 4 vCPUs (Intel Xeon Platinum 8488C).", "Our DFT code, HSE06 single point with band energies (16 atoms, 54 k-points, bands at 3 k-points): 4.8 min on 16 vCPUs (Intel Xeon).", "Our DFT code, r²SCAN single point with band energies (16 atoms, 64 k-points, bands at 4 k-points): 5 s on 16 vCPUs (AMD EPYC).", "Our DFT code, r²SCAN DFPT Γ-point phonons, permittivity and Born charges with their ground state (16 atoms, 96 k-points, 504-point k-mesh for the density and further k-points of its own for the field's response): 4.5 min on 16 vCPUs (AMD EPYC).", "pydefect, finite-size charge corrections, 21 runs: 2 to 3 s each on 4 vCPUs, summing to 49 s.", "Its runs, timed or not, include those on the perfect crystal, and the semilocal search for the defect's structures."]}}